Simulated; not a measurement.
{"formula": "Zr3MnRu2", "space_group": "P4/mmm", "property": "Mössbauer parameters", "of": {"nucleus": "99Ru"}, "method": {"name": "r²SCAN", "program": "dft", "known_error": "In our tests its isomer shifts missed 11 measured ones by 0.06 mm/s on average, of a range of 1.9."}, "notes": ["The parameters are for atoms at rest. Velocities are for the γ ray of 89.4 keV. The coupling is eQVzz, for the excited level's tabulated quadrupole moment Q of +231 mb (Stone, IAEA, INDC(NDS)-0833, 2021).", "The hyperfine field rests on the calculated magnetic order, leaves out its orbital and dipolar parts, which can be as large, and isn't given as a value. In our tests on two oxides, with parallel spins, it was 0.9 and 2.9 times the measured one.", "The isomer shift is against Ru metal, from the density at the nucleus by a straight line that is fitted to the measured shifts of 11 sites. Four of those are complex ions, which we calculated in salts of our own choice. We haven't compared this nucleus's calculated couplings with measured ones.", "The gradients are those of the magnetic state, whose order, uneven filling of the orbitals or slight distortion can give a site a gradient or an asymmetry that the structure's symmetry forbids.", "The remaining notes are on the crystal's structure and ground state.", "r²SCAN can give a metal moments that are too large, or that the real one lacks, and can choose the wrong order."], "caution": "Some of these results are doubtful; see the notes after them.", "values": {"sites": {"Ru": {"isomer_shift_mm_per_s": -0.03, "quadrupole_coupling_mm_per_s": 0.04, "Vzz_1e21_V_per_m2": 0.56, "asymmetry": 0, "Vzz_axis": "along c", "contact_hyperfine_field_T": null}}}, "structure": {"cell": {"a": 3.261, "c": 9.892}, "sites": [["Zr", "1a", 0, 0, 0], ["Zr", "2g", 0, 0, 0.3284], ["Mn", "1d", 0.5, 0.5, 0.5], ["Ru", "2h", 0.5, 0.5, 0.1633]], "relaxed_in": "r²SCAN", "starting_structure": "a calculated one from the Alexandria database"}, "ground_state": {"method": "r²SCAN", "program": "dft", "energy_above_hull_meV_per_atom": 51, "magnetic_order": "antiferromagnetic"}, "notes_on_the_results": {"notes": ["At Ru, a coarser mesh of k-points changes the quadrupole coupling by 0.01 mm/s.", "At Ru the calculation gives a contact hyperfine field of size 0.6 T.", "By Löwdin's projections, Ru's d orbitals hold 7.45 electrons, and dxy + dx²−y² − (dxz + dyz)/2 − dz² is 0.00, with z along the axis of Vzz. These counts move charge from anions to cations, so they compare only between sites with like neighbours, and to about 0.03 electron. A positive imbalance makes Vzz more positive, but uneven p orbitals, which aren't counted, often outweigh it.", "The remaining notes are on the crystal's structure and ground state.", "Against the structure on which the magnetic orders were first compared, the lowest one's relaxation strains the crystal by up to 2.2%."]}, "run_times": {"this_property": ["r²SCAN single point with electric field gradients, 2 runs (12 atoms, spin-polarised): 23 s (484 k-points) and 43 s (900 k-points) on 16 vCPUs (AMD EPYC).", "r²SCAN single point (12 atoms, 484 k-points, spin-polarised): 24 s on 16 vCPUs (AMD EPYC).", "Together these used 24 vCPU-minutes."]}}